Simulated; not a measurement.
{"formula": "ErPtSn", "space_group": "P-62m", "property": "orbital make-up of the electronic states", "method": {"name": "r²SCAN, with Löwdin's projections of the states", "program": "our DFT code", "known_error": "In our tests on 61 crystals, our DFT code and VASP agreed within 0.05 eV on a centre and 1 point on a share nine times in ten, but another choice of orbitals often changes a share by 10 to 60% of itself, and typically moves a centre by 0.1 eV, or by 0.3 for an early metal's d and 0.7 for a metal's p."}, "notes": ["Our DFT code projects the states on free atoms' orbitals, made orthogonal by Löwdin's method, and our own script averages over energy, so counts and shares are approximate.", "A shell's centre is the mean energy of the middle 80% of its filled states, over all its element's atoms, and its marks are the means around their 10% and 90% points. Its count includes its share of the bonds, so a formally empty shell has one too.", "Energies are from the Fermi level, and states are counted down to −12 eV, or −17 for Er 5d, Sn 5s and Sn 5p. A shell may have gaps between its marks, so its centre is a mean and needn't be a level. Weight in a distant band can pull a mark far out, and the centre too.", "Densities of states are of both spins, and are converged to about 5%, except beside narrow peaks and in dips. Those at the Fermi level are averaged over about 0.1 eV, so beside a steep edge they take in its tail.", "The rest of the states lies in shells that aren't named, such as most elements' outer s, or in no orbital, as between the atoms. Most metals' empty p shells aren't projected on, so their neighbours' counts and shares take in part of that weight.", "The d shell of Er is wide enough to take in part of the neighbours' states, so its weight in the filled states and at the Fermi level can be too high.", "These states are calculated without spin–orbit coupling, which would split Pt 5d and Sn 5p.", "The remaining notes are on the crystal's structure and ground state.", "Er is calculated as trivalent, with its 4f electrons held in the core, so their moment and levels are left out. Its PAW file is pslibrary's, regenerated with an added f projector that was set by agreement with VASP.", "The ground state's values with spin–orbit coupling are our DFT code's without it, plus the changes that VASP finds in r²SCAN, since our DFT code can't add it with our PAW files that hold 4f electrons in the core."], "caution": "The crystal's structure or ground state is in some doubt; see the notes after the results.", "structure": {"cell": {"a": 7.437, "c": 3.973}, "sites": [["Er", "3f", 0.4046, 0, 0], ["Pt", "1a", 0, 0, 0], ["Pt", "2d", "1/3", "2/3", 0.5], ["Sn", "3g", 0.74, 0, 0.5]], "relaxed_in": "r²SCAN", "starting_structure": "a calculated one from the Materials Project"}, "values": {"filled_shells": {"Er 5d": {"electrons_per_atom": 2.1, "centre_eV": -2.95, "lower_mark_eV": -6.9, "upper_mark_eV": -0.5}, "Pt 5d": {"electrons_per_atom": 9.0, "centre_eV": -3.82, "lower_mark_eV": -5.1, "upper_mark_eV": -2.4}, "Sn 5s": {"electrons_per_atom": 1.3, "centre_eV": -8.14, "lower_mark_eV": -10.1, "upper_mark_eV": -3.0}, "Sn 5p": {"electrons_per_atom": 2.9, "centre_eV": -3.36, "lower_mark_eV": -6.4, "upper_mark_eV": -0.7}}, "states_at_the_fermi_level_per_eV_per_atom": 0.29, "mean_states_per_eV_per_atom_in_ranges_from_the_fermi_level": {"−1.5 to 0 eV": 0.47, "−0.3 to 0 eV": 0.3, "0 to 0.3 eV": 0.28, "0 to 1.5 eV": 0.39}, "shares_at_the_fermi_level_percent": {"Er 5d": 40, "Sn 5p": 20, "Pt 5d": 17, "Sn 5s": 3, "the rest": 20}, "states_at_the_fermi_level_per_eV_per_atom_of_its_element": {"Er 5d": 0.34, "Pt 5d": 0.14, "Sn 5s": 0.026, "Sn 5p": 0.17}}, "ground_state": {"method": "r²SCAN", "program": "our DFT code", "energy_above_hull_meV_per_atom": 0, "magnetic_order_without_4f_moments": "none"}, "notes_on_the_results": {"notes": ["Within 1.5 eV of the Fermi level the density of states, per eV and atom and averaged over about 0.1 eV, is highest (0.68) at −0.80 eV. It stays above half of that from −2.28 to −0.28 eV, which reaches beyond those 1.5 eV. Within 1.5 eV of the Fermi level it is lowest (0.24) at +0.50 eV.", "The remaining notes are on the crystal's structure and ground state.", "Learned potentials relaxed some other structures of this formula and put them higher, and DFT didn't calculate them, so one may still be lower."]}, "run_times": {"this_property": ["Our DFT code, r²SCAN single point with density of states (9 atoms, 324 k-points, 1,700-point k-mesh for the density of states): 32 s on 16 vCPUs (AMD EPYC)."]}}